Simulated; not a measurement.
{"formula": "Ba2Mn2Sb2O", "space_group": "P6_3/mmc", "property": "band gap and magnetic moments under pressure", "method": {"name": "r²SCAN+rVV10, from cells of slightly less and more volume with the shape and atoms relaxed, at 0 K", "program": "dft", "known_error": "In our tests of r²SCAN on nine mostly stiff crystals without moments, the gap's dE/d ln V was on average 1.0 eV from the measured one and its dE/dP 7 meV per GPa, though a soft crystal's error per GPa can be many times that, and those tests say nothing of a magnet's slopes."}, "notes": ["The slopes leave out spin–orbit coupling, which can change them.", "The remaining notes are on the crystal's structure and ground state.", "A non-collinear magnetic order, of which none was calculated, may be lower.", "Without a U, the gap in r²SCAN+rVV10 of a compound with moments on an open d shell can be several times too narrow.", "r²SCAN+rVV10 can choose the wrong magnetic order, or give one to a crystal that really has none."], "caution": "Some of these results are doubtful; see the notes after them.", "structure": {"cell": {"a": 4.703, "c": 19.81}, "sites": [["Ba", "2a", 0, 0, 0], ["Ba", "2b", 0, 0, 0.25], ["Mn", "4f", "1/3", "2/3", 0.1506], ["Sb", "4f", "1/3", "2/3", 0.6147], ["O", "2c", "1/3", "2/3", 0.25]], "relaxed_in": "r²SCAN+rVV10", "starting_structure": "a measured one from the Crystallography Open Database"}, "values": {"gap_slope_with_pressure_meV_per_GPa": -17.7, "gap_slope_with_log_volume_eV": 0.86, "least_direct_gap_slope_with_log_volume_eV": -0.43, "log_moment_slope_with_log_volume": 0.15, "hydrostatic_bulk_modulus_GPa": 48.9}, "ground_state": {"method": "r²SCAN+rVV10", "program": "dft", "energy_above_hull_meV_per_atom": 0, "band_gap_eV": 0.93, "band_gap_with_spin_orbit_eV": 0.89, "magnetic_order": "antiferromagnetic"}, "notes_on_the_results": {"notes": ["With 2% less and more volume (steps of 0.02 in ln V), and the shape and atoms relaxed, in the same magnetic order, the pressure changes by +1.02 and −0.93 GPa, which is a bulk modulus of 48.9 GPa. Each 1% of volume changes a by 0.29% and c by 0.43%.", "The r²SCAN+rVV10 gap changes by −18 meV when squeezed and by +17 meV when stretched, so dE/d ln V is 0.86 eV and dE/dP is −17.7 meV per GPa.", "The least direct gap changes by +9 meV when squeezed and by −8 meV when stretched, so its dE/d ln V is −0.43 eV and its dE/dP is 8.9 meV per GPa.", "The integral of the spin density's size, which is 1.35 μB per atom, changes by −0.32% when squeezed and by +0.30% when stretched, so d ln m/d ln V is 0.15.", "A slope of under 1 eV in the volume is within the method's error, so even its sign is unsure.", "The remaining notes are on the crystal's structure and ground state.", "In its magnetic order, a distortion strains the crystal by up to 0.4% and shifts atoms by up to 0.02 Å, which is averaged out in the structure that is given."]}, "run_times": {"this_property": ["r²SCAN+rVV10 relaxation in a fixed cell, 6 runs (28 atoms, 48 k-points, spin-polarised): from 28 s (1 step) to 57 s (4 steps) on 16 vCPUs (AMD EPYC), summing to 4.5 min.", "r²SCAN+rVV10 single point with band energies, 3 runs (28 atoms, 48 k-points, bands at 24 k-points, spin-polarised): 38 to 44 s each on 16 vCPUs (AMD EPYC), summing to 2.0 min.", "Together these used 1.7 vCPU-hours."]}}